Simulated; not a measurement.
{"formula": "Ca2Rh5B4", "space_group": "Fmmm", "property": "surface energy and work function", "of": {"face": "(0 0 1)", "termination": "half a plane of Rh, with Ca at 1.20 Å beneath it as cut"}, "method": {"name": "r²SCAN on a slab", "program": "dft", "known_error": "In our r²SCAN tests, work functions were 0.2 eV too low on average and up to 0.7 (37 faces of 16 crystals), and five elements' mean surface energies within 21% of measurement; compounds' are untested."}, "notes": ["The surface stress is rough: in our test on one face of a metal, it went from 0.8 to 1.9 N/m with the mesh and the thickness.", "The cut leaves half of one plane on each side, and a face that ends in a whole plane can have very different values.", "The slab is bare and stoichiometric. A learned potential (PET-OMat) chose its cut and starting positions, from which r²SCAN relaxed it. A reconstruction may have been missed, and no other thickness was tried."], "structure": {"cell": {"a": 5.471, "b": 9.772, "c": 11.2}, "sites": [["Ca", "8i", 0, 0, 0.3574], ["Rh", "4a", 0, 0, 0], ["Rh", "8e", 0.25, 0.25, 0], ["Rh", "8f", 0.25, 0.25, 0.25], ["B", "16m", 0, 0.1612, 0.1303]], "relaxed_in": "r²SCAN", "starting_structure": "a measured one from the Crystallography Open Database", "slab": {"atoms": 44, "thickness_A": 11.2, "surface_cell": {"a": 5.47, "b": 9.77, "gamma": 90.0}}}, "values": {"surface_energy_J_per_m2": 2.27, "work_function_eV": 3.48, "tensile_surface_stress_averaged_over_directions_N_per_m": 0.7, "outer_atoms_move_out_from_slab_middle_A": {"Rh": -0.1}}, "ground_state": {"method": "r²SCAN", "program": "dft", "energy_above_hull_meV_per_atom": 4, "magnetic_order": "none"}, "notes_on_the_results": {"notes": ["The cut breaks 15.0 Ca–B (2.99 Å), 15.0 Ca–Rh (3.05 Å), 15.0 Rh–B (2.10 Å), 7.5 Ca–Ca (3.64 Å) and 7.5 Rh–Rh (2.80 Å) bonds per nm², for the two new faces together.", "Another cut of this face gives 2.38 J/m², as the mean of its two sides."]}, "run_times": {"this_property": ["The learned potential PET-OMat, first guess at the structure, which DFT may not use (11 atoms): 7 s on 4 vCPUs (AMD EPYC).", "The learned potential PET-OMat, screening and relaxations of candidate slabs, 3 runs (at most 112 atoms): from 67 s (1 face) to 5.4 min (13 faces) on 16 vCPUs (AMD EPYC), summing to 8.0 min.", "r²SCAN relaxation in a fixed cell, 6 runs (cell with vacuum): from 19 s (22 atoms, 49 k-points, 4 steps) to 2.3 min (66 atoms, 24 k-points, 5 steps) on 16 vCPUs (AMD EPYC), summing to 7.0 min.", "r²SCAN single point, 12 runs: from 20 s (11 atoms, 1,200 k-points) to 2.8 min (66 atoms, 45 k-points, cell with vacuum) on 16 vCPUs (AMD EPYC), summing to 12 min.", "Together these used 7.3 vCPU-hours.", "These runs were for 6 cuts of its faces together."]}}